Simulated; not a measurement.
{"formula": "Ca2Os2O7", "space_group": "C2", "property": "band gap", "method": {"name": "HSE06, without phonons or spin–orbit coupling", "program": "dft", "known_error": "In our one test on a magnet of a 4d or 5d metal HSE06's gap was about 2 eV wider than the measured one, and in 44 magnetic insulators of 3d metals it missed by 0.7 eV on average."}, "notes": ["Whether the gap is direct is judged in the zone of the magnetic cell, which is twice as large as the crystal's primitive cell and folds its bands.", "HSE06 with spin–orbit coupling isn't set up here for magnets.", "Spin–orbit coupling, which is left out, may change this gap.", "The remaining notes are on the crystal's structure and ground state.", "The crystal's structure is within 0.1 Å of space group Imm2.", "The magnetic orders were compared without spin–orbit coupling, which is strong on Os, and can change which is lowest.", "r²SCAN can choose the wrong magnetic order, or give one to a crystal that really has none."], "caution": "Some of these results are doubtful; see the notes after them.", "values": {"band_gap_eV": 1.58, "gap_type": "indirect", "least_direct_gap_eV": 1.67, "band_gap_with_spin_orbit_eV": null}, "measured": ["The measured optical gap is about 0.24 eV, a direct gap, at 20 K, by linear extrapolation of optical conductivity, on a polycrystal, taken here to be of the form with space group Imma (Zheng et al., arXiv:1210.7571, 2012).", "A measured optical gap includes the effect of vibrations, which usually narrow it, by as much as 1 eV in the widest gaps. The exciton's binding lowers it too, and only some calculations include that. It can lie above a calculated one where the gap is indirect or forbidden, or where it is read from a Tauc plot, which depends on the kind of transition that is assumed.", "Measured on Ca2Os2O7 (weberite, orthorhombic, Imma): band gap 0.24 eV (20 K, optical reflectance)."], "structure": {"cell": {"a": 12.431, "b": 7.416, "c": 7.187, "beta": 125.29}, "sites": [["Ca", "4c", 0.0008, 0, 0.2507], ["Ca", "4c", 0.2438, 0.7579, 0.7431], ["Os", "4c", 0.0001, 0.5138, 0.7504], ["Os", "4c", 0.2492, 0.7648, 0.2489], ["O", "2a", 0, 0.439, 0], ["O", "2b", 0, 0.6161, 0.5], ["O", "4c", 0.131, 0.7012, 0.9265], ["O", "4c", 0.1311, 0.7059, 0.3407], ["O", "4c", 0.1316, 0.3343, 0.8296], ["O", "4c", 0.1344, 0.3369, 0.4338], ["O", "4c", 0.1516, 0.9955, 0.1505], ["O", "4c", 0.1575, 0.034, 0.6563]], "relaxed_in": "r²SCAN", "starting_structure": "a measured one from the Crystallography Open Database"}, "ground_state": {"method": "r²SCAN", "program": "dft", "energy_above_hull_meV_per_atom": 0, "band_gap_eV": 0.37, "band_gap_with_spin_orbit_eV": 0.0, "magnetic_order": "antiferromagnetic"}, "notes_on_the_results": {"notes": ["HSE06 can hold up moments and open a false gap in a compound of a 4d or 5d metal that is really a metal, as many ruthenates and molybdates are.", "The remaining notes are on the crystal's structure and ground state.", "The crystal's relaxation began in space group Imma with 22 atoms in the primitive cell, and didn't keep that symmetry.", "Against the structure on which the magnetic orders were first compared, the lowest one's relaxation shifts atoms by up to 0.14 Å."]}, "run_times": {"this_property": ["HSE06 single point with band energies (44 atoms, 15 k-points, bands at 6 k-points, spin-polarised): 2.6 min on 32 vCPUs (AMD EPYC)."]}}